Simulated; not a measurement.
{"material": "amorphous C₄₉H₂₄Si₁₇N₁₀ at 1.893 g/cm³", "family": "covalent amorphous films", "design": {"base": "C", "second": "N", "second_percent": 10, "third": "Si", "third_percent": 17, "fourth": "H", "fourth_percent": 24, "packing": 70}, "nominal_atomic_percent": {"C": 49.0, "H": 24.0, "N": 10.0, "Si": 17.0}, "method": "One cell of this glass, which learned potentials quenched from the melt and DFT then relaxed. One cell's values scatter about the glass's. Springs hindered gas molecules from forming while it was hot, and where there is Si they also hinder any O from bonding to C or H. The density is an input. So fast a quench leaves far more dangling bonds than a real film has, and the composition may really crystallise or unmix. VASP then calculated the cells in r²SCAN+rVV10 at one k-point, without spin. A cell counts as relaxed if no force is over 0.15 eV/Å. A learned potential proposes how the ions follow a strain or a field, and directions in which it slides are pinned. That can leave one cell's modulus a fifth too high. The moduli are Voigt's averages, an upper bound. Neighbours are counted within 0.4 Å of the sum of their covalent radii but not across four-membered rings, and their means are over the atoms other than hydrogen. The mean bond length averages each kind of bond's median, and leaves out bonds to hydrogen. The formation energy is from the elements' crystals and molecules, whose runs had their own cutoff and k-meshes, with no correction. The electrons' responses are plain r²SCAN's. The spectrum is of independent electrons on a finer mesh, with the empty bands raised by HSE06's shift. The index is at 633 nm, from ε∞ in a finite field, with that spectrum's dispersion. A defect's absorption can pull a cell's index below √ε∞.", "check_against_measurements": {"summary": "Against measurements on deposited films, at their measured densities, this method's mean error, and its root-mean-square error in a change, were: Young's modulus 15% high and 31% (9 cases, and 4 with no value); index 31% high and 76% (10 cases, and 7 with no value); dielectric constant κ 4% low and 23% (13 cases, and 1 with no value). Over amorphous materials of all sorts, they were 1% high and 2% for 50 bond lengths, and 1% high and 13% for 53 coordination numbers. The index did no better than predicting no change. No formation energy or thermal conductivity was compared.", "properties": {"Young's modulus": {"bar": "missed, with an error in a change of 31%, against a bar of 22% and 143% for predicting no change", "least_change_taken_as_resolved": "37%"}, "dielectric constant κ": {"bar": "missed, with an error in a change of 23%, against a bar of 15% and 40% for predicting no change", "least_change_taken_as_resolved": "27%"}, "mean bond length": {"bar": "missed, with an error in a change of 2.7% among films, against a bar of 2% and 22% for predicting no change", "least_change_taken_as_resolved": "4%"}, "mean coordination number": {"bar": "missed, with an error in a change of 13% (15% among films), against a bar of 10% and 69% for predicting no change", "least_change_taken_as_resolved": "17%"}}, "failed": {"refractive index": "an error in a change of 76%, against a bar of 3.5% and 18% for predicting no change"}}, "atoms_in_the_cell": {"C": 58, "H": 28, "N": 12, "Si": 20}, "density_g_per_cm3": 1.893, "youngs_modulus_gpa": 110.308, "mean_coordination": 3.356, "mean_bond_length_angstrom": 1.666, "formation_energy_ev_per_atom": 0.085, "pressure_gpa": -2.443, "bulk_modulus_gpa": 65.229, "shear_modulus_gpa": 45.277, "failures": [], "structure_from_the_learned_potential": {"cubic_cell_side_angstrom": 10.846, "positions_angstrom": {"C": [[3.603, 9.655, 7.59], [2.163, 0.237, 0.138], [3.297, 9.811, 9.053], [7.239, 7.329, 8.299], [2.383, 0.637, 2.562], [10.465, 6.597, 7.509], [4.354, 2.686, 7.773], [2.668, 10.545, 1.382], [6.561, 8.175, 9.071], [1.877, 3.963, 3.417], [8.858, 2.133, 5.024], [7.381, 4.403, 7.952], [7.496, 7.923, 3.653], [1.052, 6.412, 4.036], [1.285, 5.866, 9.909], [1.188, 0.089, 8.659], [4.836, 8.946, 7.482], [7.967, 6.476, 3.873], [1.813, 7.04, 1.165], [9.41, 10.766, 10.494], [5.966, 8.21, 3.691], [6.273, 4.058, 7.314], [4.286, 9.133, 9.811], [1.794, 3.155, 2.212], [2.894, 10.165, 6.491], [4.323, 8.918, 0.435], [10.37, 2.61, 0.556], [5.205, 8.782, 4.793], [3.63, 2.145, 6.722], [5.801, 2.666, 7.457], [5.36, 8.269, 1.164], [8.252, 10.255, 2.653], [9.382, 6.199, 4.224], [3.91, 3.34, 8.92], [1.129, 5.098, 3.358], [5.093, 8.177, 2.554], [7.124, 4.404, 1.074], [2.366, 4.86, 9.967], [7.16, 8.813, 10.27], [7.992, 0.668, 2.246], [3.931, 9.213, 4.335], [2.659, 3.961, 8.975], [8.821, 3.203, 5.849], [3.441, 9.43, 1.506], [5.728, 8.947, 6.225], [1.542, 1.444, 0.468], [6.721, 8.051, 0.68], [10.471, 7.012, 4.073], [7.362, 3.694, 2.489], [2.954, 9.914, 5.081], [0.867, 6.416, 0.433], [10.369, 8.466, 3.953], [0.687, 9.053, 3.49], [2.188, 10.563, 9.564], [3.74, 8.718, 2.875], [1.887, 1.848, 1.85], [5.234, 8.624, 8.784], [0.405, 1.956, 10.614]], "H": [[4.634, 3.527, 9.705], [9.598, 5.166, 4.482], [6.506, 8.198, 6.336], [6.082, 4.672, 0.892], [1.542, 6.473, 5.013], [3.047, 4.932, 10.812], [1.72, 6.73, 9.37], [1.5, 3.771, 1.37], [10.577, 7.65, 7.747], [10.139, 10.746, 0.477], [10.62, 3.005, 1.533], [5.709, 4.77, 6.721], [7.878, 5.349, 7.9], [2.791, 7.07, 0.683], [9.776, 8.383, 9.222], [9.565, 6.484, 6.904], [6.741, 9.825, 10.355], [7.635, 10.443, 8.515], [2.498, 3.69, 4.263], [6.923, 6.982, 0.517], [3.326, 0.857, 3.077], [0.489, 5.106, 2.485], [8.267, 7.094, 8.505], [6.747, 6.833, 7.481], [1.886, 4.622, 6.448], [7.272, 5.895, 4.486], [0.444, 6.334, 6.845], [8.308, 4.111, 5.544]], "N": [[9.377, 7.982, 0.926], [9.374, 5.33, 10.167], [0.434, 0.307, 5.515], [10.82, 3.874, 8.065], [9.045, 2.599, 0.233], [9.825, 1.32, 7.641], [7.132, 0.261, 7.944], [8.419, 10.281, 5.688], [6.085, 2.277, 4.301], [6.717, 1.513, 10.364], [8.065, 3.377, 8.712], [2.227, 2.105, 6.773]], "Si": [[5.722, 3.774, 3.467], [1.441, 10.556, 4.147], [6.771, 10.574, 6.357], [1.609, 3.61, 7.49], [7.691, 2.11, 3.457], [8.038, 8.529, 1.908], [1.542, 0.456, 6.899], [5.427, 1.674, 5.829], [8.092, 1.125, 0.364], [6.813, 1.745, 8.74], [9.645, 0.685, 5.959], [1.904, 7.773, 2.873], [10.61, 5.392, 8.92], [10.524, 0.824, 9.244], [8.241, 5.322, 2.29], [8.292, 3.984, 10.468], [9.044, 8.965, 10.342], [9.845, 6.303, 0.756], [8.646, 9.326, 4.254], [9.45, 2.979, 7.598]]}}, "structure_relaxed_by_dft": {"cubic_cell_side_angstrom": 10.846, "positions_angstrom": {"C": [[3.608, 9.641, 7.567], [2.174, 0.233, 0.12], [3.307, 9.811, 9.034], [7.3, 7.391, 8.211], [2.397, 0.642, 2.553], [10.445, 6.568, 7.484], [4.344, 2.702, 7.793], [2.685, 10.547, 1.367], [6.585, 8.172, 9.029], [1.845, 3.945, 3.436], [8.855, 2.152, 5.037], [7.346, 4.434, 8.003], [7.499, 7.926, 3.656], [1.07, 6.42, 4.056], [1.289, 5.876, 9.921], [1.164, 0.071, 8.656], [4.829, 8.926, 7.456], [7.969, 6.475, 3.867], [1.812, 7.073, 1.159], [9.399, 10.754, 10.508], [5.964, 8.198, 3.672], [6.239, 4.095, 7.359], [4.302, 9.124, 9.793], [1.77, 3.156, 2.218], [2.864, 10.116, 6.456], [4.338, 8.91, 0.414], [10.356, 2.576, 0.602], [5.193, 8.766, 4.765], [3.623, 2.143, 6.745], [5.794, 2.693, 7.469], [5.371, 8.257, 1.138], [8.265, 10.256, 2.651], [9.394, 6.203, 4.226], [3.894, 3.29, 8.985], [1.148, 5.115, 3.365], [5.102, 8.168, 2.529], [7.109, 4.44, 1.034], [2.367, 4.854, 10.001], [7.182, 8.784, 10.243], [7.98, 0.677, 2.254], [3.927, 9.215, 4.296], [2.654, 3.946, 9.019], [8.808, 3.237, 5.851], [3.464, 9.438, 1.493], [5.729, 8.949, 6.19], [1.559, 1.449, 0.458], [6.731, 8.029, 0.654], [10.48, 7.013, 4.076], [7.346, 3.714, 2.492], [2.944, 9.901, 5.061], [0.866, 6.429, 0.449], [10.386, 8.468, 3.933], [0.689, 9.071, 3.482], [2.19, 10.546, 9.551], [3.75, 8.724, 2.839], [1.907, 1.857, 1.833], [5.238, 8.597, 8.766], [0.409, 1.988, 10.624]], "H": [[4.601, 3.388, 9.812], [9.614, 5.16, 4.458], [6.497, 8.187, 6.285], [6.063, 4.698, 0.854], [1.548, 6.478, 5.042], [3.054, 4.945, 0.003], [1.729, 6.739, 9.384], [1.46, 3.784, 1.386], [10.488, 7.637, 7.693], [10.149, 10.747, 0.476], [10.582, 2.851, 1.63], [5.639, 4.824, 6.814], [7.782, 5.414, 8.054], [2.79, 7.123, 0.667], [9.875, 8.351, 9.261], [9.583, 6.371, 6.842], [6.774, 9.802, 10.336], [7.623, 10.45, 8.518], [2.43, 3.636, 4.299], [6.938, 6.957, 0.513], [3.359, 0.843, 3.049], [0.565, 5.165, 2.452], [8.351, 7.225, 8.387], [6.838, 6.877, 7.381], [1.926, 4.604, 6.448], [7.287, 5.917, 4.527], [0.48, 6.329, 6.875], [8.306, 4.155, 5.547]], "N": [[9.381, 7.965, 0.941], [9.389, 5.319, 10.186], [0.425, 0.326, 5.499], [10.831, 3.863, 8.078], [9.033, 2.598, 0.251], [9.806, 1.327, 7.656], [7.095, 0.26, 7.952], [8.437, 10.258, 5.718], [6.078, 2.317, 4.3], [6.693, 1.526, 10.374], [8.06, 3.391, 8.713], [2.228, 2.078, 6.8]], "Si": [[5.664, 3.789, 3.438], [1.44, 10.6, 4.115], [6.775, 10.57, 6.353], [1.624, 3.611, 7.511], [7.698, 2.121, 3.461], [8.03, 8.529, 1.902], [1.525, 0.415, 6.89], [5.448, 1.679, 5.836], [8.074, 1.12, 0.377], [6.807, 1.751, 8.75], [9.638, 0.694, 5.969], [1.924, 7.776, 2.877], [10.612, 5.392, 8.924], [10.513, 0.836, 9.264], [8.19, 5.338, 2.284], [8.294, 3.976, 10.461], [9.076, 8.945, 10.341], [9.841, 6.286, 0.781], [8.65, 9.325, 4.261], [9.446, 2.994, 7.593]]}}, "run_times": ["melt and quenches on learned NEPs in LAMMPS, and an anneal on PET-MAD-S 1.6, 6 runs (118 to 123 atoms): 3,474 to 4,091 s each on 4 vCPUs (Intel Xeon).", "r²SCAN+rVV10 relaxation in VASP, 6 runs (118 to 123 atoms): 332 to 1,405 s each on 16 vCPUs (AMD EPYC, Intel Xeon).", "r²SCAN response to a field in VASP, with no result, 2 runs: 61 to 2,512 s each on 16 vCPUs (Intel Xeon).", "r²SCAN+rVV10 elastic constants in VASP, 6 runs (118 to 123 atoms): 622 to 1,808 s each on 16 vCPUs (AMD EPYC, Intel Xeon).", "HSE06 levels in VASP, 4 runs (118 to 123 atoms): 83 to 126 s each on 16 vCPUs (AMD EPYC, Intel Xeon).", "r²SCAN optical spectrum in VASP, 4 runs (118 to 123 atoms): 294 to 738 s each on 16 vCPUs (Intel Xeon).", "r²SCAN response to a field in VASP, 2 runs (118 to 123 atoms): 1,081 to 1,353 s each on 16 vCPUs (Intel Xeon).", "r²SCAN+rVV10 force constants in VASP, 2 runs (118 to 123 atoms): 641 to 894 s each on 16 vCPUs (AMD EPYC).", "a step, with no result: 10,298 s on 16 vCPUs (AMD EPYC)."]}